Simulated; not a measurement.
{"material": "amorphous SiO₂/largely crystalline HfO₂ with an oxide layer of 75% Y and 25% Ge", "family": "dipole layers between amorphous silica and largely crystalline hafnia", "design": {"dopant": "Y", "codopant": "Ge", "share": 25}, "added_cations_1e14_per_cm2": {"Ge": 1.81, "Y": 5.44}, "method": "Learned potentials made this structure. NEP89 quenched the two films, and PET-MAD relaxed them, and then, with every mass set to 25 u, melted the middle of the stack at 5000 K, held it at 3200 K for 4.5 ps, cooled it to 1400 K in 9 ps and then to 100 K, and relaxed it. r²SCAN at 500 eV (PAW, Γ point, dipole correction) then relaxed it for up to 12 steps, towards 0.12 eV/Å. Atoms tagged 0 stayed where the potentials put them, and those tagged 2 moved as one body. The undoped stacks' and crystalline oxides' values were calculated beforehand in the DFT code, with the same PAW files. A threshold shift is the vacuum step of a blank, which is the same stack with a layer of HfO₂, less this stack's.", "check_against_measurements": "This method missed its check: for six elements, differences between mean shifts were 0.32 V off, where 0.25 was allowed and predicting no change gives 0.44. That supports a large change's direction, and not its size. The other quantities are unchecked. No measured shift was compared for Ge. Measured with Y alone, in other stacks: −0.14 V for 0.1 nm of its oxide, and −0.22 V for 0.7 nm (Zheng et al., IEEE Transactions on Electron Devices, 2022).", "limits": "There is no silicon channel, gate metal or fixed charge, and the layer was put at the interface by hand. The potentials have no explicit long-range electrostatics. PET-MAD's energies favour large dipoles more than r²SCAN's do, so it probably exaggerates differences between layers. The slab's free faces can set its gap. The melt's height is fixed by an assumed volume for each oxide, which the added thickness mostly repeats.", "note": "This is one small glass. Its step scatters from glass to glass by 0.6 to 1.2 V, depending on the layer, so only the mean of many is a prediction. A state's shares are as the DFT code divides it among the atoms, and another division would give other shares.", "zero_of_the_shifts": "The blank only adds HfO₂ to HfO₂, which should shift nothing, yet its vacuum step lies 0.26 ± 0.05 V from that of the stack with no layer, for an unknown cause. So the zero of these shifts is unsure by about that much, and those from the blank were mostly more negative than the measured ones.", "threshold_shift_of_all_cells_V": {"mean": -0.322, "standard_error": 0.075, "cells": 128, "mean_from_the_stack_with_no_layer": -0.057}, "r2SCAN": {"vacuum_step_hafnia_less_silica_eV": 0.625, "slab_gap_eV": 2.848, "highest_filled_state_shares": {"Si": 0.0, "O": 0.96, "Hf": 0.04, "Y": 0.0, "Ge": 0.0}, "lowest_empty_state_shares": {"Si": 0.07, "O": 0.62, "Hf": 0.11, "Y": 0.06, "Ge": 0.14}, "threshold_shift_V": -2.231, "largest_force_left_eV_per_angstrom": 0.073, "dopants": {"Ge": {"effective_coordination_number": 3.98, "oxygen_bond_angstrom": 1.762, "share_of_its_oxygens_on_Si": 0.29, "share_of_its_oxygens_on_Hf": 0.43}, "Y": {"effective_coordination_number": 5.21, "oxygen_bond_angstrom": 2.265, "share_of_its_oxygens_on_Si": 0.63, "share_of_its_oxygens_on_Hf": 0.44}}, "Si_O_Si_bridges": 39, "oxygens_on_one_Si": 18, "O_O_bonds": 0}, "structure_from_the_learned_potentials": {"cell_angstrom": [10.5, 10.5, 29.0], "elements": "Si Si O O Si O O Si O Si Si Si O O O O Si Si O O O O Si O O O O O Si O Si O O O O O Si O Si O Si O O O O O O O O O Si O Si Si Si Si O Si O O O O O Si Si O O O O O O Si O Hf O Hf O O O O O O O O O Hf O Hf Hf O O O O O O Hf Hf O Hf Hf O O O O O O Hf Hf O Hf Hf Hf O O Hf O Hf O O Hf O Hf O O Hf Hf O Hf O O O O O O Hf O O O O Hf O Hf O O O Y O Ge Y Ge Y Y O O O O O Y O O O O Y O O", "tags": "011000010001101000101101010110100101011010111000000101110001111011010101222121111121211212211212111121122221112122212222222212112221112211221111111111111111111111111", "positions_angstrom": [[4.136, 7.156, 6.217], [0.769, 7.819, 14.802], [1.193, 9.238, 14.028], [8.192, 3.64, 8.535], [0.783, 10.255, 5.868], [3.46, 0.611, 8.901], [5.888, 6.121, 8.435], [2.775, 6.338, 10.727], [10.328, 5.417, 7.813], [1.398, 2.364, 6.362], [1.23, 7.497, 5.788], [3.035, 5.219, 13.659], [4.105, 5.984, 14.666], [1.045, 3.868, 5.938], [3.65, 2.43, 10.539], [9.166, 0.664, 8.734], [3.33, 0.616, 7.293], [4.938, 7.411, 8.832], [2.641, 6.245, 12.407], [4.761, 0.127, 6.754], [7.09, 1.999, 13.7], [6.38, 4.448, 14.463], [5.347, 4.935, 7.413], [2.888, 0.301, 11.641], [4.253, 4.158, 8.322], [0.831, 8.509, 11.264], [7.31, 9.97, 6.97], [1.438, 6.422, 9.754], [9.812, 8.118, 10.936], [4.71, 5.647, 6.097], [9.66, 3.254, 11.575], [0.608, 2.029, 7.743], [0.932, 1.259, 5.233], [1.135, 0.904, 10.005], [3.703, 7.352, 7.775], [3.299, 4.832, 10.557], [5.804, 9.42, 7.038], [5.871, 3.92, 10.227], [1.42, 0.115, 14.958], [8.168, 1.87, 6.588], [10.436, 1.657, 9.131], [9.794, 10.191, 6.465], [1.793, 1.306, 13.927], [7.164, 1.702, 10.189], [8.527, 5.837, 14.108], [0.265, 6.257, 5.344], [1.03, 7.616, 7.417], [5.348, 8.243, 5.97], [2.071, 10.156, 6.887], [5.714, 8.797, 8.542], [7.937, 3.423, 6.961], [10.293, 2.97, 10.085], [8.584, 0.428, 7.212], [2.792, 1.059, 10.245], [4.297, 3.819, 9.894], [9.712, 5.928, 13.012], [6.418, 3.913, 6.785], [10.377, 4.962, 6.251], [2.784, 7.264, 5.36], [4.083, 7.277, 10.25], [0.45, 6.647, 13.759], [8.205, 3.867, 11.215], [6.868, 2.065, 19.079], [0.256, 6.779, 8.582], [7.346, 3.27, 9.948], [9.031, 9.48, 11.454], [2.973, 2.084, 6.664], [9.633, 7.658, 9.354], [0.846, 8.879, 5.017], [10.259, 4.394, 12.618], [8.918, 4.305, 6.006], [7.278, 3.086, 14.837], [3.557, 0.316, 23.919], [10.177, 7.314, 22.455], [6.043, 2.065, 22.155], [3.976, 5.372, 19.451], [6.041, 5.564, 22.162], [3.568, 6.352, 17.588], [4.889, 8.926, 17.521], [0.372, 4.325, 17.14], [9.702, 1.788, 12.283], [9.503, 2.176, 18.345], [0.792, 9.063, 22.163], [4.98, 3.951, 20.401], [0.79, 5.565, 22.168], [4.316, 7.522, 16.083], [1.467, 2.001, 17.005], [2.264, 2.065, 23.547], [8.949, 9.817, 16.047], [8.806, 3.813, 23.924], [8.766, 2.07, 21.959], [2.413, 10.156, 16.098], [4.812, 0.294, 20.269], [3.519, 2.072, 21.963], [10.358, 0.542, 15.343], [10.177, 3.814, 22.452], [0.922, 3.094, 18.752], [7.692, 0.501, 17.09], [7.896, 3.155, 17.73], [4.747, 2.19, 19.504], [6.042, 9.064, 22.16], [4.713, 9.099, 14.802], [8.007, 4.947, 18.529], [3.518, 9.062, 21.966], [3.555, 3.814, 23.921], [8.764, 5.563, 21.967], [2.263, 5.563, 23.552], [2.59, 0.536, 17.897], [2.008, 4.619, 14.883], [5.281, 9.015, 19.493], [2.263, 9.063, 23.55], [8.363, 0.454, 19.123], [8.806, 0.317, 23.914], [8.804, 7.314, 23.925], [7.512, 9.063, 23.548], [6.388, 7.338, 13.14], [10.18, 0.315, 22.446], [6.364, 3.813, 23.973], [3.514, 5.563, 21.965], [7.514, 2.065, 23.544], [3.554, 7.313, 23.92], [4.93, 0.315, 22.449], [6.367, 0.316, 23.973], [1.114, 3.813, 23.979], [0.281, 8.903, 19.436], [7.512, 5.563, 23.55], [2.067, 4.858, 19.033], [1.522, 5.947, 17.302], [1.117, 0.315, 23.973], [1.114, 7.316, 23.983], [6.364, 7.315, 23.976], [5.758, 10.245, 12.517], [2.54, 2.027, 19.341], [10.058, 0.121, 20.226], [4.926, 3.814, 22.448], [8.766, 9.06, 21.965], [9.869, 7.438, 20.451], [6.247, 6.859, 15.904], [0.792, 2.066, 22.16], [4.927, 7.312, 22.449], [4.465, 1.105, 17.772], [9.345, 5.649, 19.791], [2.105, 9.414, 18.938], [10.275, 4.001, 20.214], [8.732, 3.288, 15.556], [4.435, 3.78, 15.833], [9.274, 6.792, 11.739], [6.054, 8.983, 13.665], [7.674, 0.684, 11.948], [6.832, 6.173, 14.408], [0.69, 10.43, 12.088], [0.47, 3.026, 15.303], [1.983, 7.381, 15.796], [0.209, 6.883, 18.335], [7.378, 9.614, 14.726], [7.157, 9.421, 19.411], [4.847, 7.147, 20.103], [4.041, 1.693, 13.023], [4.374, 1.754, 15.074], [6.45, 2.752, 16.254], [3.756, 3.823, 13.245], [9.61, 9.593, 17.968], [5.645, 0.343, 16.148], [4.499, 3.876, 18.033], [9.93, 8.136, 15.619]]}, "structure_after_r2SCAN": {"cell_angstrom": [10.5, 10.5, 29.0], "elements": "Si Si O O Si O O Si O Si Si Si O O O O Si Si O O O O Si O O O O O Si O Si O O O O O Si O Si O Si O O O O O O O O O Si O Si Si Si Si O Si O O O O O Si Si O O O O O O Si O Hf O Hf O O O O O O O O O Hf O Hf Hf O O O O O O Hf Hf O Hf Hf O O O O O O Hf Hf O Hf Hf Hf O O Hf O Hf O O Hf O Hf O O Hf Hf O Hf O O O O O O Hf O O O O Hf O Hf O O O Y O Ge Y Ge Y Y O O O O O Y O O O O Y O O", "tags": "011000010001101000101101010110100101011010111000000101110001111011010101222121111121211212211212111121122221112122212222222212112221112211221111111111111111111111111", "positions_angstrom": [[4.136, 7.156, 6.217], [0.729, 7.851, 14.71], [1.193, 9.258, 13.949], [8.192, 3.64, 8.535], [0.783, 10.255, 5.868], [3.46, 0.611, 8.901], [5.888, 6.121, 8.435], [2.763, 6.361, 10.708], [10.328, 5.417, 7.813], [1.398, 2.364, 6.362], [1.23, 7.497, 5.788], [3.012, 5.214, 13.59], [4.056, 5.981, 14.616], [1.045, 3.868, 5.938], [3.593, 2.45, 10.503], [9.166, 0.664, 8.734], [3.33, 0.616, 7.293], [4.938, 7.411, 8.832], [2.616, 6.272, 12.361], [4.761, 0.127, 6.754], [6.918, 2.045, 13.562], [6.315, 4.491, 14.354], [5.347, 4.935, 7.413], [2.862, 0.296, 11.612], [4.253, 4.158, 8.322], [0.781, 8.517, 11.226], [7.31, 9.97, 6.97], [1.428, 6.439, 9.739], [9.762, 8.126, 10.896], [4.71, 5.647, 6.097], [9.626, 3.254, 11.562], [0.608, 2.029, 7.743], [0.932, 1.259, 5.233], [1.118, 0.91, 9.982], [3.703, 7.352, 7.775], [3.271, 4.856, 10.506], [5.804, 9.42, 7.038], [5.847, 3.916, 10.226], [1.385, 0.14, 14.891], [8.168, 1.87, 6.588], [10.422, 1.671, 9.129], [9.794, 10.191, 6.465], [1.752, 1.323, 13.852], [7.123, 1.686, 10.132], [8.474, 5.899, 14.065], [0.265, 6.257, 5.344], [1.03, 7.616, 7.417], [5.348, 8.243, 5.97], [2.071, 10.156, 6.887], [5.714, 8.797, 8.542], [7.937, 3.423, 6.961], [10.288, 2.987, 10.078], [8.584, 0.428, 7.212], [2.768, 1.061, 10.23], [4.274, 3.827, 9.893], [9.652, 5.953, 12.969], [6.418, 3.913, 6.785], [10.377, 4.962, 6.251], [2.784, 7.264, 5.36], [4.075, 7.295, 10.238], [0.408, 6.676, 13.67], [8.167, 3.84, 11.193], [6.779, 2.1, 18.956], [0.256, 6.779, 8.582], [7.31, 3.255, 9.931], [8.981, 9.481, 11.406], [2.973, 2.084, 6.664], [9.611, 7.662, 9.308], [0.846, 8.879, 5.017], [10.2, 4.409, 12.592], [8.918, 4.305, 6.006], [7.177, 3.111, 14.716], [3.467, 0.341, 23.78], [10.087, 7.338, 22.316], [5.953, 2.089, 22.016], [3.867, 5.421, 19.381], [5.95, 5.588, 22.023], [3.48, 6.424, 17.535], [4.831, 8.965, 17.441], [0.314, 4.345, 16.997], [9.662, 1.788, 12.258], [9.413, 2.219, 18.213], [0.701, 9.087, 22.024], [4.907, 3.997, 20.27], [0.699, 5.59, 22.03], [4.234, 7.554, 16.03], [1.365, 1.996, 16.907], [2.174, 2.09, 23.408], [8.879, 9.851, 15.945], [8.715, 3.838, 23.785], [8.676, 2.094, 21.821], [2.366, 10.17, 16.033], [4.717, 0.321, 20.142], [3.429, 2.096, 21.824], [10.303, 0.543, 15.222], [10.086, 3.839, 22.313], [0.825, 3.135, 18.632], [7.617, 0.562, 16.954], [7.8, 3.178, 17.605], [4.659, 2.228, 19.412], [5.951, 9.088, 22.021], [4.644, 9.121, 14.718], [7.908, 4.968, 18.38], [3.427, 9.087, 21.828], [3.465, 3.838, 23.783], [8.673, 5.588, 21.828], [2.173, 5.588, 23.413], [2.5, 0.567, 17.839], [1.961, 4.597, 14.758], [5.22, 9.041, 19.422], [2.172, 9.087, 23.411], [8.287, 0.505, 19.003], [8.715, 0.341, 23.775], [8.714, 7.339, 23.786], [7.422, 9.087, 23.409], [6.312, 7.345, 13.063], [10.09, 0.339, 22.308], [6.274, 3.837, 23.834], [3.424, 5.588, 21.826], [7.424, 2.09, 23.405], [3.464, 7.338, 23.781], [4.839, 0.339, 22.31], [6.276, 0.341, 23.834], [1.024, 3.837, 23.84], [0.18, 8.926, 19.323], [7.422, 5.587, 23.411], [1.952, 4.903, 18.943], [1.431, 5.977, 17.22], [1.026, 0.34, 23.834], [1.024, 7.341, 23.844], [6.274, 7.339, 23.837], [5.695, 10.225, 12.4], [2.433, 2.067, 19.241], [9.979, 0.163, 20.09], [4.836, 3.838, 22.309], [8.676, 9.085, 21.826], [9.817, 7.434, 20.312], [6.179, 6.901, 15.836], [0.702, 2.09, 22.021], [4.836, 7.336, 22.31], [4.366, 1.152, 17.677], [9.193, 5.67, 19.696], [2.0, 9.419, 18.83], [10.156, 4.041, 20.074], [8.649, 3.268, 15.396], [4.336, 3.787, 15.777], [9.224, 6.784, 11.668], [5.975, 8.992, 13.582], [7.616, 0.668, 11.92], [6.762, 6.205, 14.347], [0.66, 10.436, 12.059], [0.4, 3.035, 15.194], [1.932, 7.396, 15.699], [0.088, 6.925, 18.165], [7.324, 9.652, 14.588], [7.084, 9.47, 19.272], [4.79, 7.168, 20.007], [4.043, 1.705, 12.971], [4.288, 1.761, 15.004], [6.355, 2.787, 16.132], [3.742, 3.842, 13.126], [9.516, 9.627, 17.848], [5.554, 0.354, 16.094], [4.37, 3.916, 17.931], [9.876, 8.192, 15.486]]}, "run_times": ["melt and quench of 2 cells with the learned potential PET-MAD, 64 runs (165 atoms): 2,286 to 6,324 s each on 4 vCPUs (AMD EPYC, Intel Xeon).", "r²SCAN relaxation, 128 runs (165 atoms): 93 to 1,275 s each on 16 vCPUs (AMD EPYC, Intel Xeon).", "HSE06 single point, 4 runs (165 atoms): 415 to 929 s each on 16 vCPUs (AMD EPYC, Intel Xeon)."]}